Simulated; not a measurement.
{"formula": "Y3Pd4Al7", "space_group": "C2/m", "property": "optical response and colour of a metal", "method": {"name": "r²SCAN", "program": "dft", "known_error": "In our tests on 21 metals, its reflectance near 633 nm missed the measured one by 4 percentage points in the median, but by 19 to 28 in copper, TiN and AuAl₂, and in an earlier test by 38 in VN."}, "notes": ["The spectrum is that of independent particles, without local fields or spin–orbit coupling. The free electrons' damping isn't calculated, but taken as 0.1 eV. The transitions between bands are smeared by 0.1 eV, and their lifetimes, which would smooth peaks and dips, are left out.", "A reflectance is a flat surface's at normal incidence, and the colour is that of its mirror reflection in daylight. They and ε are means over polarisations. The film is free-standing and has that mean ε, and the sunlight is AM1.5G. The sphere is far smaller than the wavelength, and a value for a range is a mean over photon energy.", "The lowest plasmon is taken as the first energy at which ε₁ rises through zero with an ε₂ under 2, or under 5 if that zero is sharp. The strongest peak of energy loss can lie far higher. Over 8 eV ε₁ often grazes zero, so the plasmon can be many eV wide, and another zero could have counted. Its energy hasn't been tested against measurement."], "structure": {"cell": {"a": 15.612, "b": 4.266, "c": 9.413, "beta": 125.14}, "sites": [["Y", "2a", 0, 0, 0], ["Y", "4i", 0.3069, 0, 0.3055], ["Pd", "4i", 0.1177, 0, 0.8404], ["Pd", "4i", 0.3377, 0, 0.714], ["Al", "2c", 0, 0, 0.5], ["Al", "4i", 0.1491, 0, 0.4188], ["Al", "4i", 0.3192, 0, 0.9751], ["Al", "4i", 0.4962, 0, 0.7056]], "relaxed_in": "r²SCAN", "starting_structure": "a calculated one from the Alexandria database"}, "values": {"unscreened_plasma_energy_of_free_electrons_eV": 3.56, "least_unscreened_plasma_energy_over_polarisations_eV": 2.35, "polarisation_of_plasmon_and_onset": "in the direction in which the crystal conducts best", "lowest_plasmon_eV": 14.99, "interband_onset_eV": null, "reflectance_percent": {"450 nm": 53, "550 nm": 60, "633 nm": 63, "650 nm": 64}, "permittivity_at_633_nm": {"ε1": -8.9, "ε2": 18}, "interband_ε2": {"0.5 eV": 83, "0.75 eV": 54, "1 eV": 44, "1.25 eV": 36, "1.5 eV": 28, "2 eV": 17, "3 eV": 8.6, "5 eV": 7.8}, "plasmonic_quality_−ε1/ε2_at_633_nm": 0.49, "colour_CIELAB": {"L*": 82, "a*": 0, "b*": 7, "C*": 7}, "sunlight_absorbed_by_an_opaque_piece_percent": 36, "daylight_through_a_10_nm_film_percent": 28, "width_of_hyperbolic_range_eV": 0.0, "absorption_of_a_small_sphere_in_water_um2_per_um3": {"400 to 700 nm": 21, "700 to 1350 nm": 4.5}, "mean_interband_ε2_from_800_to_2500_nm": 46}, "ground_state": {"method": "r²SCAN", "program": "dft", "energy_above_hull_meV_per_atom": 30, "magnetic_order": "none"}, "notes_on_the_results": {"notes": ["The free electrons' plasma energy is 3.56 eV (4.8 along b, 3.1 nearly perpendicular to the bc plane and 2.3 at 6° from c). The plasmon is given for light polarised in the direction in which the crystal conducts best. That polarisation's ε₁ first rises through zero at 3.45 eV, but with an ε₂ of 8.7 that is too damped to count as a plasmon. The lowest zero that is sharp, or has little loss, is the plasmon at 14.99 eV.", "For light polarised in the direction in which the crystal conducts best, the ε₂ of the transitions between bands is already over 1 at 0.3 eV, the lowest energy that is looked at, so no onset is given. A clear window, in which it stays under 1 just above the plasmon, is looked for only where the plasmon lies under 5 eV.", "At 633 nm, depending on the polarisation, the reflectance runs from 61 to 67%, a contrast of 5 points by the unrounded values.", "The absorption of a small sphere of it in water has no strong, clear peak between 0.5 and 5 eV, but rises to 66 μm² per μm³ by 5 eV. The sphere's plasmon needs ε₁ near −3.5 and a small ε₂.", "From 0.3 eV, the lowest energy that is looked at, to 1.12 eV, ε₁ is negative for one polarisation and positive for another, and that is the widest of several such stretches. But to count as hyperbolic it has to be larger in size than ε₂ in both, and no such range is 0.05 eV wide. Within that stretch it comes nearest at 0.72 eV, where ε is −48 + 49i along b and 15 + 62i at 7° from c."]}, "run_times": {"this_property": ["r²SCAN single point with independent-particle optics (14 atoms, 240 k-points, 110 empty bands, k·p interpolation between the k-points): 7.8 min on 16 vCPUs (AMD EPYC)."]}}